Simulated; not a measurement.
{"formula": "GaAs", "space_group": "F-43m", "property": "point defect", "of": {"defect": "interstitial F"}, "method": {"name": "r²SCAN supercell at one k-point, searched from several starting structures in PBEsol, corrected for its size, and set against HSE06's band edges, with the energies of the states that are stable or nearly so from a larger supercell of 128 atoms", "program": "VASP 6.6.1, with our DFT code for the band edges and the permittivity, and pydefect 0.10.1 for the correction", "known_error": "This sort of defect wasn't checked systematically, but donors' levels deeper than 0.1 eV were 0.4 eV from measured ones on average, and anion vacancies' 0.6 eV; formation energies were 0.5 eV off for Schottky and Frenkel pairs, nearly all in halides, and a like calculation of neutral oxygen vacancies was 0.8 eV off; those tests had no larger supercell."}, "notes": ["Charges from +1 to −1 were calculated, in a supercell of 54 atoms whose images lie 12.0 Å apart. There, at one mean-value k-point, away from Γ, VASP relaxed eleven defect structures with PBEsol, and then, with r²SCAN, the best at each charge that the defect held. A relaxation stops, often at its first step in the second functional, once it is predicted to gain under 4 meV more in the first or 8 meV in the second, and that gain is counted. One that runs out of steps may have up to 50 meV left. The size correction (after Kumagai and Oba) uses a static permittivity of 13.6.", "F₂ is taken as no richer than at 1000 K and 1 bar, and all else is at 0 K."], "caution": "Some of these results are doubtful; see the notes after them.", "values": {"host_band_gap_eV": 1.35, "stable_charges": [1, -1], "further_charges_may_be_stable": true, "transition_levels": [{"charges": "+1/-1", "above_valence_band_eV": 0.06, "below_conduction_band_eV": 1.29}], "formation_energy_with_fermi_level_at_valence_band_top_eV": {"+1": 1.9, "-1": 2.01}, "formation_energy_with_fermi_level_in_mid_gap_eV": 1.33, "growth_for_these_energies": {"favours_the_defect": "most", "chemical_potentials_from_elements_at_0_K_eV": {"F": -3.57}, "in_equilibrium_with": ["elemental As", "solid GaF₃ from the Materials Project"]}}, "structure": {"cell": {"a": 5.666}, "sites": [["Ga", "4a", 0, 0, 0], ["As", "4c", 0.25, 0.25, 0.25]], "relaxed_in": "r²SCAN", "starting_structure": "a measured one from the Crystallography Open Database"}, "ground_state": {"method": "r²SCAN", "program": "our DFT code", "energy_above_hull_meV_per_atom": 0, "magnetic_order": "none"}, "notes_on_the_results": {"notes": ["Aligned by the mean electrostatic potential, HSE06's valence-band top lies 0.16 eV below r²SCAN's, and its conduction-band bottom 0.25 eV above r²SCAN's, whose gap is 0.94 eV with the supercell's settings. Unless it is said below, a deep level stays put while those edges move, so its depth changes by that edge's shift.", "With r²SCAN, VASP also relaxed the states that are stable or nearly so in a larger supercell, of 128 atoms whose images lie 16.0 Å apart, and corrected them likewise. That changed their energies by +0.36 eV at +1, +0.07 eV at 0 and −0.04 eV at −1. The results include those changes, while the structures and any other state's energy are the first cell's. Counting from the valence-band top, the first cell alone gave (+1/−1) at 0.25 eV. A still larger cell might move (+1/−1) by up to as much again, either way.", "The level (+1/−1) takes more than one electron at once, but there the charge 0 lies 0.03 eV higher by a hydrogen-like estimate, so near that a negative U isn't shown.", "At a charge of −1, it has 4 Ga at 2.24 to 2.37 Å. At a charge of +1, it has 1 Ga at 1.95 Å and 1 As at 1.97 Å.", "From its element at 0 K, whatever else that would form, it costs 3.57 eV less.", "The level (+1/−1) lies so near the valence-band top that the charge +1 may not be stable. Only its likeliest places were calculated, so a lower one may have been missed. Only the nearest neighbours are listed, so longer bonds may be left out.", "The functionals r²SCAN, HSE06 and DD-RSH-CAM agree that this defect can turn positive (a donor level) or negative (an acceptor level), and that it is stable at a charge of +1 and −1. A level counts here however deep it is, and needn't dope the crystal. Further charges may be stable in r²SCAN. The one level that can be compared is (+1/−1): r²SCAN, HSE06 and DD-RSH-CAM put it 4%, 17% and 16% of the way up their gaps, and differ by 13% of the gap. These results aren't independent: each hybrid starts from r²SCAN's structures and spins and tries no other charge, and r²SCAN takes HSE06's band edges.", "Across a series of dopants between the atoms in this crystal, r²SCAN, HSE06 and DD-RSH-CAM mostly agree on the trend of the levels that all three give as values. Among 16 dopants, 66 pairs of those levels have the same charges and lie at least 5% of the gap apart in some functional, and all three put 65 of these pairs in the same order. That leaves out any level that one of them doesn't settle, on which they may agree less. On whether a dopant can turn positive, negative, both or neither anywhere in the gap, they agree for 18 of the 18 whose stable charges all three give.", "The remaining notes are on the crystal's structure and ground state.", "At its size, the gap in r²SCAN is typically 20 to 40% too narrow, by our tests, and can be under half the real one."]}, "run_times": {"this_property": ["Our DFT code, r²SCAN single point (2 atoms, 6×6×6 k-mesh): 3 s on 4 vCPUs (AMD EPYC).", "Our DFT code, HSE06 single point with band energies (2 atoms, 7×7×7 k-mesh, bands at 1 k-point): 8 s on 16 vCPUs (AMD EPYC).", "Our DFT code, r²SCAN single point with band energies (2 atoms, 7×7×7 k-mesh, bands at 4 k-points): 4 s on 4 vCPUs (AMD EPYC).", "Our DFT code, r²SCAN DFPT Γ-point phonons, permittivity and Born charges with their ground state (2 atoms, 8×8×8 k-mesh, further k-points of its own for the field's response): 16 s on 4 vCPUs (Intel Xeon).", "pydefect, finite-size charge corrections, 13 runs: 2 to 3 s each on 4 vCPUs (AMD EPYC), summing to 29 s.", "Its runs, timed or not, include those on the perfect crystal, and any on an element, but not those behind its hull of competing phases."]}}